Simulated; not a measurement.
{"formula": "Mn3WO6", "space_group": "R-3", "property": "a calculation that gave no result", "of": {"calculation": "magnetocrystalline anisotropy", "settings": {"functional": "r2SCAN", "self-consistent": false}}, "method": {"name": "magnetocrystalline anisotropy, for the crystal as relaxed in r²SCAN+U (U = 1.7 eV on Mn and 3 eV on W)", "program": "dft"}, "notes": ["The remaining notes are on the crystal's structure and ground state.", "In our tests on oxides of divalent Mn or Ni, the gap in r²SCAN with a U was mostly too narrow, by up to 1.8 eV.", "With spin–orbit coupling a gap in r²SCAN+U is usually too narrow, so it needn't be nearer the real one than the gap without.", "r²SCAN+U can choose the wrong magnetic order, or give one to a crystal that really has none."], "caution": "The crystal's structure or ground state is in some doubt; see the notes after the results.", "structure": {"cell": {"a": 8.892, "c": 10.504}, "sites": [["Mn", "18f", 0.0389, 0.2683, 0.2109], ["W", "3a", 0, 0, 0], ["W", "3b", 0, 0, 0.5], ["O", "18f", 0.0193, 0.1817, 0.8897], ["O", "18f", 0.0265, 0.1932, 0.3999]], "relaxed_in": "r²SCAN+U (U = 1.7 eV on Mn and 3 eV on W)", "starting_structure": "a measured one from the Crystallography Open Database"}, "ground_state": {"method": "r²SCAN+U", "program": "dft", "energy_above_hull_meV_per_atom": 14, "magnetic_order": "antiferromagnetic"}, "notes_on_the_results": {"notes": ["The anisotropy is not settled, since spin–orbit coupling cants the spins or mixes the levels too strongly for second variation to hold. Second variation gives K = 0.330 MJ/m³, which isn't given as a value. Spin–orbit coupling is added to the collinear state by second variation. In r²SCAN the spin moments within atomic spheres are Mn ±4.09, O1 ±0.03, O2 ±0.03 μB. This calculation leaves out the U, so its moments and gap differ from the ground state's. Without spin–orbit coupling, and on a rough k-mesh, the gap is about 1.6 eV. The finest k-mesh has 144 points, with 256 empty bands and a smearing of 0.05 eV.", "The remaining notes are on the crystal's structure and ground state.", "The ground state's band edges weren't searched for again with spin–orbit coupling, so its gap with that may be too wide."]}, "run_times": {"this_calculation": ["r²SCAN single point with force-theorem magnetic anisotropy, 2 runs (40 atoms, 18 k-points, spin-polarised): 2.3 min and 17 min (144-point k-mesh for the non-self-consistent bands) on 16 vCPUs (AMD EPYC).", "pymatgen, Ewald sums of magnetic dipoles: 1 s on 4 vCPUs (AMD EPYC).", "Together these used 5.2 vCPU-hours."]}}